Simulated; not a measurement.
{"material": "amorphous B₀.₅Ti₀.₅O₁.₀₇N₀.₄₆ on SiGe₃", "family": "amorphous insulators on silicon, germanium and other cubic channels", "design": {"channel": "SiGe3", "host": "B", "guest": "Ti", "share": 0.5, "nitrogen": 0.3}, "what": "one periodic stack of amorphous B₀.₅Ti₀.₅O₁.₀₇N₀.₄₆ and SiGe₃(001), with two interfaces", "formula": "Ti29B29Ge64N31O71Si24", "method": "A stack is periodic, with two abrupt interfaces on SiGe₃(001), and has no native oxide, interlayer, hydrogen or fixed charge. The insulator has just enough extra anions to take the electrons of the faces' cut bonds. The channel is an unstrained, ordered cell of eight atoms, and not a random alloy. The insulator was melted and quenched between the faces by the learned potential PET-MAD, with every mass set to 25 u, under restraints that keep the channel whole, its back bonds free of anions, the anions apart and the film unpolarised. Then r²SCAN relaxed it for up to about eight steps at one k-point, with the channel's inner planes held, and lined up the two sides by the potentials at their atoms. The insulator's edges are medians over 6 cells of the glass alone, which PET-MAD quenched and r²SCAN relaxed. They are from PBE0 with 1/ε∞ of exact exchange, in one snapshot of PET-MAD's zero-point and 300 K vibrations. The channel's edges are HSE06's at r²SCAN's lattice, with the valence edge raised as spin–orbit coupling raises r²SCAN's. The code is our DFT code, but for the channel's lattice and spin–orbit shift and the glass's ε∞, which are VASP's.", "check_against_measurements": {"summary": "This method failed its check, against internal photoemission from one group on 12 channels and photoemission from seven groups on silicon. Between channels, a change in the insulator's conduction edge over the channel's valence edge was 0.68 eV off (root mean square), where 0.5 was allowed and predicting no change gives 0.70. A change of insulator was 0.69 eV off for electrons, against 0.64, and 0.87 for holes, against 0.92. Without silica, both were about twice as far off as predicting no change. Against internal photoemission, the conduction edges of insulators other than silica lay 0.5 eV too low on silicon, on average, and 0.5 eV too high on germanium. Barriers for holes were 0.7 eV too high on average, and Al₂O₃'s and HfO₂'s on silicon 0.9 to 2.3 eV too high. Nine of the alloy channels weren't compared, SiGe among them. The channel's gap, which the barrier for electrons subtracts, is unchecked, as are the density, the permittivity and the bonds.", "properties": {}}, "caveats": ["The potential feels no long-range field, and it sets where the ions near the interface end up, and so the interface's dipole. Melting eight pairs again in r²SCAN moved their mean barriers by up to 0.7 eV, and the standard errors leave that out.", "A stack has a gap if r²SCAN gives it over 0.3 eV at its one k-point. The others are averaged in, and the mean is unsound if they are the majority.", "By our own rule, a cell is partly crystallised if its cations' strongest Bragg peak is over half a perfect crystal's. Glassy ones have 0.15 to 0.4 of it, and some lie between.", "The hybrid's gaps of these glasses can miss those of real films by about 2 eV either way. Silica's is 9.9 eV against a measured 8.9 (Afanas'ev and Stesmans, 2000)."], "this_stack": {"electron_barrier_ev": 1.123, "hole_barrier_ev": 2.127, "r2scan_gap_at_one_k_point_ev": 0.362}, "mean_of_all_stacks": {"electron_barrier_ev": 1.138, "hole_barrier_ev": 2.112, "percent_with_a_gap": 60.0}, "partly_crystallised": false, "strongest_bragg_peak_of_the_cations": 0.141, "mean_atom_of_the_channel_faces": {"bonds_to_insulator_anions": 1.875, "bonds_to_insulator_cations": 0.188, "bonds_along_the_face": 0.0, "share_with_under_four_bonds": 0.125}, "largest_force_left_ev_angstrom": 0.419, "quench_ps": 14.1, "structure_from_learned_potential": {"lattice_angstrom": [[11.229, 0.0, 0.0], [0.0, 11.229, 0.0], [0.0, 0.0, 32.179]], "sites_fractional": [["Ge", 0.0493, 0.0449, 0.4417], ["Ge", 0.2474, 0.2448, 0.4219], ["Ge", 0.0411, 0.5079, 0.4413], ["Ge", 0.2327, 0.7371, 0.4285], ["Ge", 0.5232, 0.0208, 0.4363], ["Ge", 0.7281, 0.2331, 0.4338], ["Ge", 0.4352, 0.4376, 0.4438], ["Ge", 0.7545, 0.7469, 0.4413], ["Ge", 0.3816, 0.113, 0.3866], ["Ge", 0.3747, 0.6082, 0.3932], ["Ge", 0.8807, 0.1222, 0.3953], ["Ge", 0.8724, 0.6068, 0.3985], ["Si", 0.1259, 0.3821, 0.3868], ["Si", 0.1196, 0.8847, 0.3921], ["Si", 0.6104, 0.3759, 0.3959], ["Si", 0.637, 0.88, 0.395], ["Si", 0.2468, 0.9934, 0.3479], ["Si", 0.2504, 0.5015, 0.3466], ["Si", 0.7554, 0.0, 0.3504], ["Si", 0.7429, 0.4942, 0.3522], ["Ge", 0.9967, 0.252, 0.3492], ["Ge", 0.9931, 0.7479, 0.3525], ["Ge", 0.5027, 0.2524, 0.3481], ["Ge", 0.5042, 0.7501, 0.3528], ["Ge", 0.1264, 0.1236, 0.3053], ["Ge", 0.3736, 0.3764, 0.3053], ["Ge", 0.1264, 0.6236, 0.3053], ["Ge", 0.3736, 0.8764, 0.3053], ["Ge", 0.6264, 0.1236, 0.3053], ["Ge", 0.8736, 0.3764, 0.3053], ["Ge", 0.6264, 0.6236, 0.3053], ["Ge", 0.8736, 0.8764, 0.3053], ["Ge", 0.0014, 0.9986, 0.2607], ["Ge", 0.2486, 0.2514, 0.2607], ["Ge", 0.0014, 0.4986, 0.2607], ["Ge", 0.2486, 0.7514, 0.2607], ["Ge", 0.5014, 0.9986, 0.2607], ["Ge", 0.7486, 0.2514, 0.2607], ["Ge", 0.5014, 0.4986, 0.2607], ["Ge", 0.7486, 0.7514, 0.2607], ["Ge", 0.3736, 0.1236, 0.2171], ["Ge", 0.3736, 0.6236, 0.2171], ["Ge", 0.8736, 0.1236, 0.2171], ["Ge", 0.8736, 0.6236, 0.2171], ["Si", 0.1264, 0.3764, 0.2171], ["Si", 0.1264, 0.8764, 0.2171], ["Si", 0.6264, 0.3764, 0.2171], ["Si", 0.6264, 0.8764, 0.2171], ["Si", 0.2486, 0.9986, 0.1745], ["Si", 0.2486, 0.4986, 0.1745], ["Si", 0.7486, 0.9986, 0.1745], ["Si", 0.7486, 0.4986, 0.1745], ["Ge", 0.0014, 0.2514, 0.1745], ["Ge", 0.0014, 0.7514, 0.1745], ["Ge", 0.5014, 0.2514, 0.1745], ["Ge", 0.5014, 0.7514, 0.1745], ["Ge", 0.1264, 0.1236, 0.1309], ["Ge", 0.3736, 0.3764, 0.1309], ["Ge", 0.1264, 0.6236, 0.1309], ["Ge", 0.3736, 0.8764, 0.1309], ["Ge", 0.6264, 0.1236, 0.1309], ["Ge", 0.8736, 0.3764, 0.1309], ["Ge", 0.6264, 0.6236, 0.1309], ["Ge", 0.8736, 0.8764, 0.1309], ["Ge", 0.993, 0.0086, 0.0876], ["Ge", 0.2491, 0.2575, 0.0836], ["Ge", 0.0047, 0.4958, 0.086], ["Ge", 0.2541, 0.7507, 0.0861], ["Ge", 0.5066, 0.9908, 0.0837], ["Ge", 0.7445, 0.2516, 0.0846], ["Ge", 0.4959, 0.5014, 0.085], ["Ge", 0.7522, 0.7471, 0.0869], ["Ge", 0.3639, 0.1096, 0.0431], ["Ge", 0.3724, 0.6259, 0.0376], ["Ge", 0.8658, 0.1241, 0.039], ["Ge", 0.8739, 0.6164, 0.0445], ["Si", 0.1324, 0.3962, 0.037], ["Si", 0.1254, 0.8845, 0.0506], ["Si", 0.6205, 0.3795, 0.0423], ["Si", 0.6405, 0.8655, 0.0393], ["Si", 0.2056, 0.0189, 0.002], ["Si", 0.2127, 0.5599, 0.99], ["Si", 0.7968, 0.9518, 0.9972], ["Si", 0.7402, 0.5083, 0.0005], ["Ge", 0.0104, 0.2519, 0.0003], ["Ge", 0.0076, 0.7551, 0.01], ["Ge", 0.4998, 0.2329, 0.0038], ["Ge", 0.5387, 0.7147, 0.9962], ["O", 0.9323, 0.0427, 0.6496], ["O", 0.8689, 0.2072, 0.718], ["O", 0.5989, 0.593, 0.559], ["Ti", 0.9725, 0.8524, 0.5137], ["N", 0.6271, 0.1297, 0.4615], ["O", 0.0739, 0.806, 0.707], ["O", 0.6765, 0.1641, 0.6343], ["B", 0.7912, 0.3842, 0.5013], ["O", 0.447, 0.5321, 0.4882], ["Ti", 0.853, 0.3894, 0.8325], ["O", 0.0595, 0.4402, 0.4909], ["O", 0.654, 0.3593, 0.6943], ["O", 0.6885, 0.3731, 0.8288], ["Ti", 0.5753, 0.1238, 0.5202], ["Ti", 0.1731, 0.0407, 0.9027], ["B", 0.7158, 0.4599, 0.6824], ["O", 0.1228, 0.6189, 0.7379], ["N", 0.5833, 0.1162, 0.8267], ["B", 0.3238, 0.5694, 0.9119], ["O", 0.2708, 0.0151, 0.5224], ["O", 0.2213, 0.0409, 0.7658], ["B", 0.2635, 0.0034, 0.8049], ["O", 0.0025, 0.4851, 0.8188], ["B", 0.647, 0.8231, 0.7912], ["Ti", 0.4988, 0.8888, 0.5787], ["Ti", 0.7385, 0.4698, 0.5633], ["O", 0.111, 0.3526, 0.8845], ["Ti", 0.1106, 0.3644, 0.8292], ["Ti", 0.2896, 0.0966, 0.7174], ["O", 0.1745, 0.0238, 0.84], ["N", 0.164, 0.1491, 0.4577], ["O", 0.7389, 0.9944, 0.9531], ["N", 0.9924, 0.3109, 0.9456], ["O", 0.0192, 0.7976, 0.783], ["B", 0.3685, 0.4433, 0.8408], ["O", 0.9577, 0.4657, 0.6331], ["O", 0.3417, 0.504, 0.877], ["Ti", 0.819, 0.0599, 0.6865], ["Ti", 0.0537, 0.9536, 0.6787], ["Ti", 0.0214, 0.1843, 0.7465], ["O", 0.4501, 0.8751, 0.8843], ["O", 0.55, 0.9682, 0.5327], ["B", 0.1641, 0.3399, 0.5782], ["Ti", 0.5235, 0.653, 0.5107], ["O", 0.2792, 0.6949, 0.6749], ["O", 0.9662, 0.692, 0.8515], ["Ti", 0.1031, 0.8492, 0.8406], ["O", 0.5271, 0.016, 0.6147], ["Ti", 0.717, 0.2771, 0.7392], ["Ti", 0.6854, 0.518, 0.9203], ["N", 0.3549, 0.258, 0.6807], ["Ti", 0.3133, 0.6041, 0.7201], ["N", 0.6226, 0.0937, 0.8984], ["B", 0.639, 0.6992, 0.8599], ["O", 0.7931, 0.1136, 0.8513], ["Ti", 0.6768, 0.8106, 0.6539], ["O", 0.7801, 0.6251, 0.5873], ["O", 0.8223, 0.4031, 0.7673], ["N", 0.5645, 0.8612, 0.7621], ["Ti", 0.5327, 0.2436, 0.918], ["N", 0.75, 0.6405, 0.872], ["O", 0.2923, 0.4346, 0.7413], ["Ti", 0.2467, 0.8349, 0.6427], ["Ti", 0.9516, 0.7638, 0.6103], ["N", 0.1283, 0.6848, 0.9767], ["Ti", 0.9083, 0.917, 0.7776], ["O", 0.9571, 0.2673, 0.8281], ["B", 0.5037, 0.9389, 0.7423], ["O", 0.0212, 0.087, 0.8969], ["Ti", 0.9491, 0.0896, 0.8444], ["B", 0.2653, 0.3392, 0.773], ["B", 0.3186, 0.2125, 0.9296], ["O", 0.027, 0.6271, 0.5921], ["N", 0.9681, 0.0756, 0.7838], ["O", 0.1284, 0.6372, 0.4514], ["O", 0.3794, 0.0463, 0.8147], ["O", 0.9052, 0.8484, 0.5648], ["O", 0.6754, 0.1808, 0.5604], ["O", 0.8966, 0.598, 0.7591], ["O", 0.4305, 0.7671, 0.5345], ["N", 0.2421, 0.9569, 0.956], ["O", 0.395, 0.2801, 0.9567], ["B", 0.6746, 0.1089, 0.8576], ["O", 0.7136, 0.3518, 0.6018], ["B", 0.6697, 0.6744, 0.5822], ["O", 0.2412, 0.967, 0.6772], ["O", 0.4882, 0.4364, 0.8308], ["O", 0.8243, 0.3161, 0.4683], ["N", 0.5891, 0.3949, 0.9117], ["O", 0.334, 0.8627, 0.5948], ["O", 0.1828, 0.6815, 0.8187], ["B", 0.0651, 0.6872, 0.7066], ["N", 0.2746, 0.3904, 0.8166], ["O", 0.6105, 0.7508, 0.8238], ["O", 0.3371, 0.6986, 0.7661], ["B", 0.6223, 0.0513, 0.6377], ["N", 0.3822, 0.1426, 0.8989], ["O", 0.7642, 0.8585, 0.7903], ["O", 0.9018, 0.8582, 0.9846], ["N", 0.6791, 0.9737, 0.6671], ["N", 0.875, 0.4366, 0.5304], ["O", 0.1001, 0.1156, 0.7044], ["O", 0.8697, 0.7859, 0.4762], ["O", 0.8987, 0.9521, 0.7188], ["Ti", 0.0343, 0.6351, 0.7888], ["O", 0.348, 0.2415, 0.7607], ["B", 0.9339, 0.5263, 0.6689], ["O", 0.6392, 0.6987, 0.4754], ["N", 0.6407, 0.6014, 0.9748], ["Ti", 0.2178, 0.7965, 0.9387], ["B", 0.8538, 0.4968, 0.7416], ["Ti", 0.4342, 0.3645, 0.7184], ["B", 0.0045, 0.4329, 0.5287], ["B", 0.2665, 0.7458, 0.7957], ["O", 0.4339, 0.1901, 0.5248], ["O", 0.2709, 0.5119, 0.946], ["B", 0.2894, 0.2955, 0.6468], ["N", 0.8095, 0.4475, 0.9589], ["O", 0.5516, 0.6861, 0.8899], ["N", 0.0699, 0.4248, 0.5682], ["N", 0.8392, 0.4843, 0.6963], ["O", 0.8625, 0.4056, 0.8903], ["Ti", 0.4658, 0.0354, 0.866], ["O", 0.1022, 0.1195, 0.0003], ["O", 0.1359, 0.2973, 0.7709], ["B", 0.5773, 0.378, 0.8098], ["O", 0.1928, 0.2596, 0.5462], ["N", 0.6233, 0.7844, 0.5975], ["N", 0.1303, 0.8546, 0.8955], ["O", 0.9909, 0.9969, 0.4903], ["B", 0.099, 0.2889, 0.9207], ["N", 0.6044, 0.1687, 0.9673], ["N", 0.4606, 0.5314, 0.7017], ["O", 0.6537, 0.5494, 0.6637], ["N", 0.3359, 0.3218, 0.4611], ["N", 0.2237, 0.3321, 0.6167], ["B", 0.8606, 0.6709, 0.8618], ["O", 0.8331, 0.7768, 0.6504], ["O", 0.6752, 0.4065, 0.5131], ["B", 0.6872, 0.2331, 0.5982], ["O", 0.6585, 0.132, 0.7424], ["B", 0.8916, 0.3859, 0.9326], ["O", 0.1251, 0.8032, 0.5252], ["B", 0.6593, 0.08, 0.9416], ["Ti", 0.2745, 0.1804, 0.5086], ["Ti", 0.5064, 0.1488, 0.7764], ["O", 0.9494, 0.9247, 0.8402], ["B", 0.448, 0.7572, 0.8951], ["O", 0.259, 0.8639, 0.8076], ["B", 0.0216, 0.5078, 0.5988], ["N", 0.441, 0.0353, 0.7293], ["N", 0.194, 0.2062, 0.93], ["Ti", 0.2767, 0.8567, 0.5229], ["N", 0.3486, 0.6978, 0.9151], ["N", 0.0864, 0.8569, 0.6297], ["B", 0.5525, 0.6023, 0.6823], ["N", 0.5611, 0.3219, 0.7692], ["O", 0.3042, 0.8185, 0.4684], ["O", 0.5563, 0.7233, 0.6813], ["O", 0.0039, 0.6246, 0.6769]]}, "structure_after_r2scan": {"lattice_angstrom": [[11.229, 0.0, 0.0], [0.0, 11.229, 0.0], [0.0, 0.0, 32.179]], "sites_fractional": [["Ge", 0.0522, 0.0464, 0.4417], ["Ge", 0.2484, 0.2461, 0.4216], ["Ge", 0.0461, 0.5066, 0.4404], ["Ge", 0.2337, 0.7344, 0.4277], ["Ge", 0.5406, 0.0298, 0.4274], ["Ge", 0.736, 0.2374, 0.4324], ["Ge", 0.4382, 0.4385, 0.4425], ["Ge", 0.7623, 0.7427, 0.4408], ["Ge", 0.3795, 0.1133, 0.3857], ["Ge", 0.3736, 0.6049, 0.393], ["Ge", 0.8851, 0.1232, 0.3953], ["Ge", 0.8762, 0.6038, 0.3982], ["Si", 0.1283, 0.3813, 0.3862], ["Si", 0.1218, 0.8836, 0.3933], ["Si", 0.614, 0.3768, 0.3965], ["Si", 0.6447, 0.8712, 0.3937], ["Si", 0.2459, 0.9913, 0.3475], ["Si", 0.2502, 0.5013, 0.3457], ["Si", 0.757, 0.0024, 0.35], ["Si", 0.744, 0.4945, 0.3516], ["Ge", 0.9978, 0.2523, 0.3483], ["Ge", 0.9947, 0.7485, 0.3524], ["Ge", 0.5061, 0.2538, 0.3481], ["Ge", 0.5034, 0.7474, 0.3522], ["Ge", 0.1264, 0.1236, 0.3053], ["Ge", 0.3736, 0.3764, 0.3053], ["Ge", 0.1264, 0.6236, 0.3053], ["Ge", 0.3736, 0.8764, 0.3053], ["Ge", 0.6264, 0.1236, 0.3053], ["Ge", 0.8736, 0.3764, 0.3053], ["Ge", 0.6264, 0.6236, 0.3053], ["Ge", 0.8736, 0.8764, 0.3053], ["Ge", 0.0014, 0.9986, 0.2607], ["Ge", 0.2486, 0.2514, 0.2607], ["Ge", 0.0014, 0.4986, 0.2607], ["Ge", 0.2486, 0.7514, 0.2607], ["Ge", 0.5014, 0.9986, 0.2607], ["Ge", 0.7486, 0.2514, 0.2607], ["Ge", 0.5014, 0.4986, 0.2607], ["Ge", 0.7486, 0.7514, 0.2607], ["Ge", 0.3736, 0.1236, 0.2171], ["Ge", 0.3736, 0.6236, 0.2171], ["Ge", 0.8736, 0.1236, 0.2171], ["Ge", 0.8736, 0.6236, 0.2171], ["Si", 0.1264, 0.3764, 0.2171], ["Si", 0.1264, 0.8764, 0.2171], ["Si", 0.6264, 0.3764, 0.2171], ["Si", 0.6264, 0.8764, 0.2171], ["Si", 0.2486, 0.9986, 0.1745], ["Si", 0.2486, 0.4986, 0.1745], ["Si", 0.7486, 0.9986, 0.1745], ["Si", 0.7486, 0.4986, 0.1745], ["Ge", 0.0014, 0.2514, 0.1745], ["Ge", 0.0014, 0.7514, 0.1745], ["Ge", 0.5014, 0.2514, 0.1745], ["Ge", 0.5014, 0.7514, 0.1745], ["Ge", 0.1264, 0.1236, 0.1309], ["Ge", 0.3736, 0.3764, 0.1309], ["Ge", 0.1264, 0.6236, 0.1309], ["Ge", 0.3736, 0.8764, 0.1309], ["Ge", 0.6264, 0.1236, 0.1309], ["Ge", 0.8736, 0.3764, 0.1309], ["Ge", 0.6264, 0.6236, 0.1309], ["Ge", 0.8736, 0.8764, 0.1309], ["Ge", 0.9927, 0.0098, 0.0878], ["Ge", 0.2496, 0.2571, 0.0832], ["Ge", 0.0047, 0.4954, 0.0866], ["Ge", 0.2543, 0.7515, 0.0866], ["Ge", 0.5033, 0.9939, 0.0838], ["Ge", 0.7433, 0.2503, 0.0847], ["Ge", 0.4974, 0.5006, 0.085], ["Ge", 0.7519, 0.7454, 0.0874], ["Ge", 0.3637, 0.112, 0.0407], ["Ge", 0.3672, 0.6235, 0.0373], ["Ge", 0.8654, 0.1252, 0.0385], ["Ge", 0.8724, 0.614, 0.0449], ["Si", 0.1292, 0.3949, 0.0367], ["Si", 0.1251, 0.8846, 0.0509], ["Si", 0.6196, 0.3768, 0.0416], ["Si", 0.6397, 0.8685, 0.0403], ["Si", 0.2029, 0.0186, 0.0017], ["Si", 0.2081, 0.5597, 0.9899], ["Si", 0.7963, 0.9526, 0.9988], ["Si", 0.7407, 0.5042, 0.001], ["Ge", 0.009, 0.2515, 0.9989], ["Ge", 0.006, 0.7542, 0.0118], ["Ge", 0.5006, 0.2342, 0.0012], ["Ge", 0.5505, 0.6996, 0.0031], ["O", 0.9556, 0.0377, 0.6438], ["O", 0.8332, 0.2048, 0.7051], ["O", 0.6049, 0.5964, 0.5576], ["Ti", 0.9795, 0.855, 0.5123], ["N", 0.6312, 0.1301, 0.4586], ["O", 0.0739, 0.8087, 0.7037], ["O", 0.6918, 0.161, 0.6294], ["B", 0.7984, 0.3899, 0.5001], ["O", 0.4478, 0.5323, 0.487], ["Ti", 0.8602, 0.3988, 0.8314], ["O", 0.0667, 0.4349, 0.4893], ["O", 0.6453, 0.366, 0.697], ["O", 0.6961, 0.3944, 0.8262], ["Ti", 0.5864, 0.1275, 0.5181], ["Ti", 0.1713, 0.047, 0.9029], ["B", 0.7132, 0.4583, 0.6811], ["O", 0.122, 0.6272, 0.7375], ["N", 0.5658, 0.1567, 0.8357], ["B", 0.3232, 0.574, 0.9133], ["O", 0.2881, 0.0185, 0.5176], ["O", 0.2185, 0.0607, 0.7667], ["B", 0.2631, 0.0113, 0.8053], ["O", 0.0051, 0.4953, 0.819], ["B", 0.6439, 0.8364, 0.7915], ["Ti", 0.5079, 0.8932, 0.5745], ["Ti", 0.746, 0.4736, 0.5626], ["O", 0.1218, 0.3733, 0.8869], ["Ti", 0.1217, 0.3815, 0.8317], ["Ti", 0.3072, 0.1149, 0.7101], ["O", 0.1744, 0.0323, 0.84], ["N", 0.1662, 0.1512, 0.4577], ["O", 0.7374, 0.9912, 0.9547], ["N", 0.9931, 0.313, 0.944], ["O", 0.0107, 0.8082, 0.78], ["B", 0.3784, 0.46, 0.8411], ["O", 0.9559, 0.4673, 0.6305], ["O", 0.3495, 0.5102, 0.879], ["Ti", 0.8325, 0.0608, 0.6783], ["Ti", 0.0675, 0.9587, 0.6759], ["Ti", 0.086, 0.1589, 0.7559], ["O", 0.4363, 0.8787, 0.8846], ["O", 0.5577, 0.9713, 0.5271], ["B", 0.1725, 0.343, 0.5771], ["Ti", 0.529, 0.6507, 0.5092], ["O", 0.2883, 0.7032, 0.6749], ["O", 0.9547, 0.7036, 0.8476], ["Ti", 0.0969, 0.8595, 0.8382], ["O", 0.5369, 0.019, 0.6106], ["Ti", 0.7247, 0.2728, 0.7388], ["Ti", 0.6962, 0.5077, 0.9175], ["N", 0.3637, 0.2631, 0.6798], ["Ti", 0.32, 0.6124, 0.7205], ["N", 0.6225, 0.0808, 0.8985], ["B", 0.634, 0.709, 0.8612], ["O", 0.785, 0.131, 0.8497], ["Ti", 0.6898, 0.8119, 0.6507], ["O", 0.7856, 0.6275, 0.5861], ["O", 0.8337, 0.394, 0.7647], ["N", 0.5572, 0.8709, 0.7633], ["Ti", 0.5361, 0.2381, 0.9128], ["N", 0.7428, 0.6446, 0.8717], ["O", 0.3004, 0.4456, 0.7407], ["Ti", 0.2631, 0.8398, 0.6406], ["Ti", 0.9667, 0.7659, 0.6086], ["N", 0.123, 0.6841, 0.9771], ["Ti", 0.9033, 0.932, 0.7745], ["O", 0.9675, 0.2788, 0.8334], ["B", 0.5027, 0.9522, 0.7431], ["O", 0.0195, 0.0906, 0.8969], ["Ti", 0.9419, 0.1021, 0.8449], ["B", 0.2762, 0.3537, 0.7733], ["B", 0.3197, 0.2151, 0.9292], ["O", 0.0334, 0.6261, 0.59], ["N", 0.9603, 0.0939, 0.7833], ["O", 0.1269, 0.6389, 0.4517], ["O", 0.3806, 0.0494, 0.8137], ["O", 0.9163, 0.8505, 0.5636], ["O", 0.6932, 0.1849, 0.556], ["O", 0.8937, 0.5945, 0.7575], ["O", 0.4409, 0.7706, 0.5312], ["N", 0.2318, 0.9568, 0.9548], ["O", 0.4005, 0.2831, 0.9541], ["B", 0.6682, 0.1222, 0.8593], ["O", 0.7223, 0.3527, 0.6001], ["B", 0.6763, 0.678, 0.5802], ["O", 0.2542, 0.9736, 0.6748], ["O", 0.4977, 0.4641, 0.8305], ["O", 0.8296, 0.3167, 0.4681], ["N", 0.5997, 0.3877, 0.9091], ["O", 0.3465, 0.8671, 0.5915], ["O", 0.1757, 0.6942, 0.8168], ["B", 0.0654, 0.6899, 0.7046], ["N", 0.2861, 0.4049, 0.8168], ["O", 0.6127, 0.7739, 0.8269], ["O", 0.338, 0.7055, 0.7671], ["B", 0.6331, 0.051, 0.6336], ["N", 0.3768, 0.136, 0.9001], ["O", 0.7607, 0.87, 0.7863], ["O", 0.9009, 0.8585, 0.9868], ["N", 0.688, 0.975, 0.6637], ["N", 0.8825, 0.4418, 0.5288], ["O", 0.1139, 0.1241, 0.7022], ["O", 0.8778, 0.7828, 0.4752], ["O", 0.9117, 0.9649, 0.7162], ["Ti", 0.0272, 0.6454, 0.7861], ["O", 0.3522, 0.252, 0.7595], ["B", 0.9326, 0.5263, 0.667], ["O", 0.6438, 0.6951, 0.4735], ["N", 0.6444, 0.5993, 0.9747], ["Ti", 0.207, 0.798, 0.9375], ["B", 0.8566, 0.4911, 0.7392], ["Ti", 0.4506, 0.3761, 0.7191], ["B", 0.0114, 0.4326, 0.5274], ["B", 0.2622, 0.7556, 0.7943], ["O", 0.4459, 0.1944, 0.5228], ["O", 0.269, 0.5139, 0.9465], ["B", 0.2976, 0.3009, 0.6459], ["N", 0.8102, 0.4411, 0.9606], ["O", 0.545, 0.6946, 0.8902], ["N", 0.0758, 0.4237, 0.567], ["N", 0.8374, 0.4831, 0.6942], ["O", 0.8583, 0.4213, 0.8913], ["Ti", 0.46, 0.0359, 0.8662], ["O", 0.1002, 0.1189, 0.9994], ["O", 0.1473, 0.3086, 0.7746], ["B", 0.5817, 0.3989, 0.8088], ["O", 0.2067, 0.2633, 0.5456], ["N", 0.6316, 0.7891, 0.5948], ["N", 0.127, 0.8551, 0.8926], ["O", 0.9889, 0.0013, 0.4898], ["B", 0.1033, 0.2989, 0.9207], ["N", 0.6034, 0.168, 0.965], ["N", 0.4683, 0.5432, 0.7032], ["O", 0.653, 0.5455, 0.66], ["N", 0.3412, 0.32, 0.4602], ["N", 0.2316, 0.3383, 0.616], ["B", 0.8513, 0.6795, 0.8598], ["O", 0.847, 0.7819, 0.6479], ["O", 0.6826, 0.4155, 0.5116], ["B", 0.7017, 0.2338, 0.5944], ["O", 0.6548, 0.1385, 0.7559], ["B", 0.8928, 0.389, 0.9327], ["O", 0.1345, 0.8105, 0.5223], ["B", 0.6577, 0.0753, 0.9418], ["Ti", 0.2854, 0.188, 0.5063], ["Ti", 0.5052, 0.1687, 0.7803], ["O", 0.9458, 0.9386, 0.8379], ["B", 0.4407, 0.7616, 0.8956], ["O", 0.2516, 0.8754, 0.804], ["B", 0.025, 0.507, 0.5974], ["N", 0.4461, 0.0506, 0.7287], ["N", 0.1949, 0.2142, 0.9296], ["Ti", 0.2873, 0.8612, 0.5194], ["N", 0.343, 0.7025, 0.9166], ["N", 0.105, 0.8536, 0.6276], ["B", 0.5615, 0.6067, 0.6812], ["N", 0.5566, 0.3396, 0.7697], ["O", 0.3142, 0.8179, 0.4653], ["O", 0.5736, 0.7268, 0.6809], ["O", 0.0059, 0.6218, 0.676]]}, "definitions": "The barrier for holes is the channel's valence edge less the insulator's, and that for electrons is the insulator's conduction edge less the channel's. By our own rule, the glass's valence edge passes over one filled level for every 20 anions, which in oxides usually puts it 0.2 to 0.7 eV under the highest, and with nitrogen can put it further. Its conduction edge passes over up to as many empty levels that are spread over fewer than ten atoms.", "run_times": ["r²SCAN and HSE06 on the channel's crystal in our DFT code (8 atoms): 227 s on 16 vCPUs (AMD EPYC).", "melt, quench and vibrations of the glass with PET-MAD, 6 runs (121 atoms): 1,497 to 3,290 s each on 4 vCPUs (AMD EPYC, Intel Xeon).", "r²SCAN relaxation of the glass in our DFT code, 6 runs (121 atoms): 333 to 640 s each on 16 vCPUs (AMD EPYC, Intel Xeon).", "levels of the glass in our DFT code, once with HSE06 and twice with dielectric-dependent PBE0, 6 runs (121 atoms): 340 to 1,457 s each on 16 vCPUs (AMD EPYC, Intel Xeon).", "melt and quench of the insulator on the channel with PET-MAD, 10 runs (248 atoms): 728 to 1,962 s each on 16 vCPUs (AMD EPYC, Intel Xeon).", "r²SCAN relaxation of the stack in our DFT code, 10 runs (248 atoms): 238 to 634 s each on 16 vCPUs (AMD EPYC, Intel Xeon)."]}